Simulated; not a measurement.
{"material": "amorphous Sc₀.₆Mg₀.₄O₁.₁₁N₀.₁₂ on 4H-SiC", "family": "amorphous insulators on GaN and silicon carbide", "design": {"channel": "4H-SiC", "host": "Sc", "guest": "Mg", "share": 0.4, "nitrogen": 0.1}, "what": "one cell of amorphous Sc₀.₆Mg₀.₄O₁.₁₁N₀.₁₂", "formula": "Mg20Sc30N6O56", "method": "Quenched from the melt with the learned potential PET-MAD, which also gave the vibrations, and relaxed with its cell in r²SCAN (our DFT code). The gap with vibrations is from one snapshot, so its difference from the gap at rest is noisy. A gap is at Γ. It passes over one filled level for every 20 anions, and up to as many empty ones that are spread over fewer than ten atoms. The optical permittivity is from r²SCAN in VASP.", "check_against_measurements": {"summary": "Barriers for holes were compared with 18 photoemission values from three groups, mostly of simple oxides on GaN. A change of insulator within one group's values was 0.63 eV off, against 1.03 eV for predicting no change, but among the metal oxides alone it was hardly better than predicting no change. Barriers for electrons failed the same check (1.6 eV off, no better than no change), and oxynitrides, the interface's own dipole and the other properties are unchecked.", "properties": {"barrier for holes": {"bar": "missed, with an error in a change of 0.63 eV, where 0.5 was allowed and predicting no change gives 1.03", "least_change_taken_as_resolved": "0.65 eV"}}, "failed": {"barrier for electrons": "an error in a change of 1.63 eV, against a bar of 0.50 and 1.60 for predicting no change"}}, "known_limit": "Against 12 measured cases on GaN and SiC, ten of this method's conduction edges were within about 0.8 eV, as often high as low. MgO's was about 3 eV too low, and that of an oxide of Al and Ti 1.5 eV too high. So a change in the barrier for electrons between insulators was no better than predicting none.", "caveats": ["By our own rule, a cell is partly crystallised if its cations' strongest Bragg peak is over half a perfect crystal's. Glassy ones have 0.15 to 0.4 of it, and some lie between.", "The hybrid's gaps of these glasses can miss those of real films by about 2 eV either way. Silica's is 9.9 eV against a measured 8.9 (Afanas'ev and Stesmans, 2000), and MgO's barriers on GaN are 2.3 eV for holes and 0.1 for electrons, against a measured 1.2 and 2.8 (Supardan and colleagues, 2019)."], "quench_ps": 14.1, "partly_crystallised": false, "density_g_cm3": 3.438, "optical_permittivity_zz": 3.989, "gap_ev": {"r2scan": 3.46, "hse06": 4.362, "dielectric_dependent_pbe0": 5.103, "dielectric_dependent_pbe0_with_vibrations": 4.963}, "cations": {"Mg": {"anions_around": 4.85, "median_bond_angstrom": 2.045}, "Sc": {"anions_around": 5.6, "median_bond_angstrom": 2.112}}, "largest_force_left_ev_angstrom": 0.033, "structure_from_learned_potential": {"lattice_angstrom": [[11.069, 0.0, 0.0], [0.0, 11.069, 0.0], [0.0, 0.0, 11.069]], "sites_fractional": [["O", 0.0502, 0.0536, 0.4875], ["O", 0.8108, 0.8957, 0.0309], ["O", 0.5124, 0.5095, 0.2924], ["Mg", 0.8819, 0.9948, 0.6956], ["O", 0.2926, 0.1844, 0.4158], ["Sc", 0.8819, 0.9572, 0.3914], ["Sc", 0.163, 0.7578, 0.2735], ["O", 0.3089, 0.1449, 0.6711], ["Sc", 0.4321, 0.1259, 0.5347], ["Sc", 0.4188, 0.4602, 0.9166], ["Sc", 0.3832, 0.7774, 0.9634], ["O", 0.5478, 0.5596, 0.5421], ["N", 0.8107, 0.609, 0.4212], ["O", 0.8553, 0.1656, 0.648], ["O", 0.9352, 0.1217, 0.0332], ["Sc", 0.358, 0.5638, 0.1945], ["Mg", 0.1293, 0.69, 0.0327], ["Sc", 0.1165, 0.1411, 0.0008], ["O", 0.7845, 0.6796, 0.7071], ["Sc", 0.6296, 0.6247, 0.388], ["O", 0.5499, 0.823, 0.6973], ["Mg", 0.9445, 0.2, 0.4717], ["Mg", 0.152, 0.0913, 0.3285], ["Mg", 0.9051, 0.2671, 0.9335], ["O", 0.0289, 0.562, 0.9658], ["O", 0.7788, 0.3301, 0.2202], ["O", 0.3335, 0.6874, 0.3488], ["O", 0.1831, 0.5966, 0.1795], ["Mg", 0.7054, 0.2193, 0.5327], ["Sc", 0.8796, 0.5125, 0.0613], ["N", 0.034, 0.3102, 0.3353], ["O", 0.6041, 0.0799, 0.599], ["Mg", 0.1303, 0.8891, 0.4889], ["O", 0.7921, 0.1309, 0.3867], ["N", 0.1721, 0.8985, 0.6623], ["O", 0.3257, 0.6886, 0.6289], ["Sc", 0.9301, 0.214, 0.2048], ["O", 0.4072, 0.9487, 0.5122], ["Mg", 0.668, 0.1808, 0.2676], ["N", 0.365, 0.9325, 0.8555], ["O", 0.2332, 0.928, 0.3154], ["Mg", 0.7775, 0.0589, 0.9717], ["O", 0.9605, 0.5313, 0.2227], ["O", 0.0299, 0.0516, 0.7979], ["O", 0.5781, 0.3926, 0.0033], ["Sc", 0.5688, 0.201, 0.0245], ["Mg", 0.6529, 0.9102, 0.1436], ["Mg", 0.624, 0.4251, 0.1773], ["Mg", 0.6064, 0.6572, 0.6854], ["N", 0.8848, 0.4123, 0.8315], ["O", 0.4219, 0.3203, 0.7885], ["O", 0.0932, 0.2869, 0.6084], ["Sc", 0.6952, 0.408, 0.851], ["O", 0.0234, 0.5998, 0.6556], ["Mg", 0.6321, 0.905, 0.56], ["Sc", 0.3735, 0.1197, 0.8514], ["O", 0.1807, 0.2478, 0.8695], ["O", 0.671, 0.3229, 0.6933], ["Sc", 0.889, 0.706, 0.2752], ["Sc", 0.517, 0.4025, 0.6389], ["O", 0.5494, 0.1058, 0.8657], ["O", 0.5373, 0.2812, 0.4886], ["Sc", 0.9638, 0.9345, 0.1126], ["Sc", 0.116, 0.4277, 0.202], ["Sc", 0.4219, 0.8553, 0.3571], ["Mg", 0.3739, 0.5897, 0.4961], ["O", 0.8395, 0.3499, 0.505], ["O", 0.3878, 0.1427, 0.0334], ["O", 0.7361, 0.2279, 0.9173], ["O", 0.5889, 0.8122, 0.9771], ["O", 0.3244, 0.4191, 0.5558], ["Sc", 0.1201, 0.8909, 0.8401], ["O", 0.4749, 0.9398, 0.2079], ["Mg", 0.4489, 0.3532, 0.3587], ["O", 0.5816, 0.7932, 0.418], ["Sc", 0.9144, 0.3382, 0.6666], ["O", 0.2884, 0.4128, 0.0556], ["O", 0.747, 0.9754, 0.8112], ["Sc", 0.866, 0.4408, 0.3548], ["O", 0.5529, 0.5235, 0.7925], ["O", 0.7968, 0.8657, 0.263], ["O", 0.5181, 0.2691, 0.2133], ["Sc", 0.3103, 0.9844, 0.1343], ["Sc", 0.1962, 0.3284, 0.4462], ["O", 0.963, 0.7907, 0.8464], ["N", 0.014, 0.7802, 0.4014], ["Mg", 0.6808, 0.1469, 0.754], ["O", 0.2441, 0.4866, 0.8107], ["Sc", 0.19, 0.6387, 0.7256], ["O", 0.9856, 0.0458, 0.2563], ["O", 0.2875, 0.8003, 0.1109], ["O", 0.1996, 0.151, 0.1652], ["O", 0.218, 0.7265, 0.8823], ["O", 0.6756, 0.0882, 0.1179], ["Sc", 0.2539, 0.3314, 0.7159], ["Mg", 0.6247, 0.644, 0.0301], ["Sc", 0.3591, 0.8638, 0.6716], ["Mg", 0.1407, 0.4176, 0.9419], ["O", 0.0156, 0.3368, 0.0669], ["Mg", 0.3375, 0.2669, 0.1529], ["O", 0.7768, 0.6135, 0.9404], ["Sc", 0.785, 0.8047, 0.8791], ["O", 0.4469, 0.6084, 0.0331], ["O", 0.0216, 0.77, 0.1485], ["Sc", 0.9214, 0.5987, 0.8093], ["Sc", 0.132, 0.0854, 0.6539], ["Mg", 0.5598, 0.9301, 0.839], ["O", 0.8229, 0.8919, 0.556], ["O", 0.7229, 0.5827, 0.1707], ["Sc", 0.897, 0.708, 0.5526], ["O", 0.2837, 0.4029, 0.295], ["O", 0.1315, 0.9647, 0.0184]]}, "structure_after_r2scan": {"lattice_angstrom": [[10.566, -0.074, -0.394], [-0.074, 11.193, 0.018], [-0.394, 0.018, 11.509]], "sites_fractional": [["O", 0.0529, 0.0614, 0.4691], ["O", 0.8293, 0.9184, 0.044], ["O", 0.5187, 0.5162, 0.2758], ["Mg", 0.8888, 0.9448, 0.7041], ["O", 0.2899, 0.1908, 0.3999], ["Sc", 0.8644, 0.9492, 0.3901], ["Sc", 0.1304, 0.7253, 0.2825], ["O", 0.3024, 0.1557, 0.6506], ["Sc", 0.4117, 0.1172, 0.523], ["Sc", 0.4419, 0.4592, 0.9061], ["Sc", 0.4015, 0.7731, 0.9523], ["O", 0.5222, 0.5435, 0.5431], ["N", 0.7952, 0.5988, 0.4243], ["O", 0.9044, 0.1256, 0.6819], ["O", 0.9651, 0.1423, 0.0284], ["Sc", 0.3643, 0.5903, 0.1745], ["Mg", 0.1391, 0.7269, 0.0225], ["Sc", 0.1485, 0.1381, 0.9862], ["O", 0.7786, 0.6757, 0.6891], ["Sc", 0.6048, 0.6171, 0.409], ["O", 0.5427, 0.8155, 0.6902], ["Mg", 0.9285, 0.1902, 0.4345], ["Mg", 0.1457, 0.1004, 0.3187], ["Mg", 0.9421, 0.2987, 0.9338], ["O", 0.0412, 0.5891, 0.9456], ["O", 0.7799, 0.3227, 0.2411], ["O", 0.3215, 0.6869, 0.3424], ["O", 0.1752, 0.5989, 0.15], ["Mg", 0.6796, 0.2107, 0.5213], ["Sc", 0.93, 0.5714, 0.0801], ["N", 0.0384, 0.306, 0.3357], ["O", 0.5908, 0.0675, 0.5952], ["Mg", 0.1366, 0.9009, 0.4775], ["O", 0.758, 0.1083, 0.3992], ["N", 0.1447, 0.9083, 0.6546], ["O", 0.3058, 0.6837, 0.6169], ["Sc", 0.9341, 0.237, 0.1844], ["O", 0.3508, 0.9398, 0.4956], ["Mg", 0.6637, 0.172, 0.2589], ["N", 0.37, 0.9174, 0.8334], ["O", 0.2028, 0.9123, 0.2813], ["Mg", 0.7965, 0.0722, 0.9728], ["O", 0.9944, 0.5554, 0.277], ["O", 0.1664, 0.0838, 0.8232], ["O", 0.5938, 0.386, 0.0008], ["Sc", 0.57, 0.2006, 0.9991], ["Mg", 0.6506, 0.9221, 0.1383], ["Mg", 0.6337, 0.4237, 0.1727], ["Mg", 0.5956, 0.6489, 0.6793], ["N", 0.8831, 0.4168, 0.806], ["O", 0.4174, 0.3054, 0.8054], ["O", 0.0855, 0.2867, 0.6192], ["Sc", 0.7035, 0.3879, 0.8388], ["O", 0.0231, 0.6091, 0.6597], ["Mg", 0.6342, 0.8961, 0.5653], ["Sc", 0.3688, 0.1021, 0.8253], ["O", 0.1263, 0.2973, 0.9015], ["O", 0.676, 0.2975, 0.6849], ["Sc", 0.8551, 0.7008, 0.2848], ["Sc", 0.4949, 0.3878, 0.6389], ["O", 0.5573, 0.0956, 0.8593], ["O", 0.5098, 0.284, 0.4926], ["Sc", 0.9914, 0.9424, 0.1304], ["Sc", 0.134, 0.4368, 0.2352], ["Sc", 0.4105, 0.8504, 0.3561], ["Mg", 0.3349, 0.5718, 0.491], ["O", 0.8342, 0.3245, 0.4987], ["O", 0.3699, 0.1486, 0.0021], ["O", 0.7543, 0.2296, 0.9117], ["O", 0.5996, 0.8158, 0.9789], ["O", 0.2998, 0.4225, 0.6059], ["Sc", 0.1553, 0.8981, 0.8311], ["O", 0.4757, 0.9481, 0.2218], ["Mg", 0.4442, 0.3615, 0.3477], ["O", 0.5657, 0.7878, 0.4366], ["Sc", 0.9012, 0.3092, 0.6653], ["O", 0.2901, 0.4107, 0.1154], ["O", 0.7512, 0.9678, 0.8139], ["Sc", 0.8733, 0.437, 0.3644], ["O", 0.5563, 0.5105, 0.7824], ["O", 0.7638, 0.8565, 0.2677], ["O", 0.5162, 0.2717, 0.2174], ["Sc", 0.3013, 0.965, 0.1405], ["Sc", 0.1954, 0.3188, 0.4737], ["O", 0.9669, 0.83, 0.8301], ["N", 0.9983, 0.7888, 0.397], ["Mg", 0.6901, 0.1288, 0.7488], ["O", 0.2595, 0.4865, 0.8406], ["Sc", 0.1962, 0.6206, 0.7325], ["O", 0.9582, 0.0639, 0.2541], ["O", 0.3203, 0.7823, 0.1007], ["O", 0.2085, 0.1328, 0.163], ["O", 0.2275, 0.7278, 0.8718], ["O", 0.6772, 0.0977, 0.1057], ["Sc", 0.2308, 0.3295, 0.7489], ["Mg", 0.6466, 0.6459, 0.0291], ["Sc", 0.3482, 0.8529, 0.6561], ["Mg", 0.157, 0.4526, 0.9814], ["O", 0.9965, 0.3901, 0.0891], ["Mg", 0.3482, 0.2465, 0.1422], ["O", 0.7969, 0.6371, 0.9414], ["Sc", 0.807, 0.8174, 0.9056], ["O", 0.4626, 0.6034, 0.0203], ["O", 0.996, 0.7543, 0.1392], ["Sc", 0.912, 0.5963, 0.8005], ["Sc", 0.1074, 0.0915, 0.6459], ["Mg", 0.5666, 0.9217, 0.8287], ["O", 0.8204, 0.8833, 0.5518], ["O", 0.7535, 0.5791, 0.1599], ["Sc", 0.894, 0.7052, 0.5525], ["O", 0.2751, 0.4446, 0.3691], ["O", 0.1387, 0.9402, 0.0198]]}, "run_times": ["r²SCAN and HSE06 on the channel's crystal in our DFT code (8 atoms): 8 s on 16 vCPUs (Intel Xeon).", "melt, quench and vibrations of the glass with PET-MAD, 6 runs (112 atoms): 1,829 to 2,028 s each on 4 vCPUs (AMD EPYC).", "r²SCAN relaxation of the glass in our DFT code, 6 runs (112 atoms): 123 to 579 s each on 16 vCPUs (Intel Xeon).", "levels of the glass in our DFT code, once with HSE06 and twice with dielectric-dependent PBE0, 6 runs (112 atoms): 379 to 785 s each on 16 vCPUs (Intel Xeon).", "melt and quench of the insulator on the channel with PET-MAD, 10 runs (287 atoms): 539 to 2,625 s each on 16 vCPUs (AMD EPYC, Intel Xeon).", "r²SCAN relaxation of the stack in our DFT code, 10 runs (383 atoms): 215 to 644 s each on 16 vCPUs (Intel Xeon)."]}